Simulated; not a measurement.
{"formula": "Pb2SeS", "space_group": "R-3m", "property": "refractive index and optical absorption", "method": {"name": "r²SCAN+rVV10 by independent particles, moved to HSE06's gap, without excitons, local fields, phonons or spin–orbit coupling", "program": "dft", "known_error": "In our test on PbTe, whose gap spin–orbit coupling nearly closes, this method falsely made it a solar cell of 28% efficiency."}, "notes": ["If p, d or f levels of Pb form a band edge, spin–orbit coupling mixes them, which can brighten a weak or forbidden transition, though not one that parity forbids.", "The onsets share the error of HSE06's gap. In our tests on 56 compounds of Tl, Pb or Bi, HSE06 without spin–orbit coupling missed the measured gap by 0.5 eV on average, and was usually too wide.", "The remaining notes are on the crystal's structure and ground state.", "The ground state's two gaps alone don't show whether spin–orbit coupling has inverted the bands.", "Without spin–orbit coupling, the gap in r²SCAN+rVV10 of a compound of Pb, Bi or Po can be far wider than the real one, as it is in PbTe and Bi₂Te₃.", "With spin–orbit coupling a gap in r²SCAN+rVV10 is usually too narrow, unless the bands are inverted, so it needn't be nearer the real one than the gap without."], "caution": "Some of these results are doubtful; see the notes after them.", "values": {"refractive_index_at_long_wavelengths": 3.9, "electronic_permittivity": 15.2, "refractive_index_at_589_nm": 4.95, "refractive_index_at_589_nm_by_polarisation": {"across c": 4.97, "along c": 4.92}, "birefringence_at_long_wavelengths": 0.001, "birefringence_at_589_nm": 0.043, "abbe_number": null, "onset_of_direct_absorption_at_1_per_μm_eV": 0.94, "onset_above_band_gap_eV": 0.19, "onset_of_direct_absorption_at_10_per_μm_eV": 1.88, "direct_absorption_at_589_nm_per_μm": 17, "efficiency_of_an_ideal_solar_cell_0.5_μm_thick_by_direct_absorption_percent": 21.8}, "structure": {"cell": {"a": 4.272, "c": 20.928}, "sites": [["Pb", "6c", 0, 0, 0.2469], ["Se", "3a", 0, 0, 0], ["S", "3b", 0, 0, 0.5]], "relaxed_in": "r²SCAN+rVV10", "starting_structure": "a calculated one from the Materials Project"}, "ground_state": {"method": "r²SCAN+rVV10", "program": "dft", "energy_above_hull_meV_per_atom": 4, "magnetic_order": "none"}, "notes_on_the_results": {"notes": ["Spin–orbit coupling takes much of HSE06's gap, so this spectrum, which lacks it, may be far from the real one.", "Every transition is moved up by 0.19 eV, which makes the least direct gap 0.76 eV, as in HSE06. That is also its band gap.", "The transition across r²SCAN+rVV10's least direct gap, at Γ, is weak: its Kane energy 2|p|²/m is 0.92 eV, as a mean over polarisations (0.00 across c and 2.8 along c). The first transition at that point whose mean Kane energy is 1 eV or more lies 1.46 eV higher.", "The polarisations' onsets lie close together: their spread, from where one reaches 1 per μm to where all do, is 0.02 eV.", "Up to 8 eV, the mean ε₂, smoothed by 0.1 eV, has peaks of 37 at 3.3 eV and 3.7 at 7.7 eV.", "Light of 589 nm lies above the direct gap, so the index there is the real part of a complex one, which we haven't tested and which can change fast with the wavelength. The mean index rises by 0.5871 from 656 to 486 nm, for an Abbe number of 6.7, which doesn't count, since the crystal absorbs at or near those wavelengths.", "Sunlight (AM1.5G) offers 57.3 mA/cm² above the band gap of 0.76 eV, of which a film 500 nm thick on a mirror, with no reflection at its front, absorbs 50.0. With only the radiative loss of a perfect absorber with that gap, a film's efficiency would be 21.8%.", "Spin–orbit coupling, which is left out, narrows the least direct gap by 0.54 eV, and may move the onsets by as much. A solar cell's efficiency could be far from this one.", "Spin–orbit coupling may invert these bands, which would make this spectrum's edge false.", "The remaining notes are on the crystal's structure and ground state.", "Learned potentials relaxed some other structures of this formula and put them higher, and DFT didn't calculate them, so one may still be lower."]}, "run_times": {"this_property": ["HSE06 single point with band energies (4 atoms, 196 k-points, bands at 2 k-points): 19 s on 16 vCPUs (AMD EPYC).", "r²SCAN+rVV10 single point with independent-particle optics (4 atoms, 256 k-points, 46 bands, k·p interpolation between the k-points): 14 s on 4 vCPUs (Intel Xeon).", "r²SCAN+rVV10 single point with independent-particle optics (4 atoms, 256 k-points, 1 k-point for the optics, 7 empty bands): 8 s on 4 vCPUs (Intel Xeon).", "Together these used 6.5 vCPU-minutes."]}}